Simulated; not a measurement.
{"formula": "TiV2O6", "space_group": "C2/m", "property": "magnetic ordering temperature, exchange couplings and magnons", "method": {"name": "r²SCAN+U (U = 1.4 eV on Ti and 1 eV on V) fit to collinear orders' energies, with a classical Monte Carlo", "program": "The DFT code and UppASD 6.0.2", "known_error": "On oxides and fluorides with a U it was mostly too low, and came within a quarter of the measured ordering temperature for 7 of 9 in our first test but only 1 of 11 in a second, where it gave 0.1 to 2 times the measured one, and it was far too high for a ferromagnetic iodide."}, "notes": ["These values belong to the calculated collinear order, which may well not be the real one, and another order would have others.", "The couplings are from the energies of collinear orders, with the relaxed crystal held. 19 runs were made, in cells of up to 18 atoms. The k-meshes have 80 to 162 points.", "The magnons are from linear spin-wave theory without anisotropy.", "The Curie–Weiss temperature is much rougher than an ordering temperature, and can have the wrong sign where couplings compete.", "A coupling's neighbours are the number of such pairs that an atom of its first site has, on average.", "With the same couplings, quantum spins S would have mean-field and Curie–Weiss temperatures (S + 1)/S times as large as these classical ones.", "With a U the couplings and magnons may still be too strong. Classical spins order too low, which can hide that in the temperature.", "The remaining notes are on the crystal's structure and ground state.", "r²SCAN+U can choose the wrong magnetic order, or give one to a crystal that really has none.", "A U can give moments to a compound with one d electron that really has none, as it does the metal SrVO₃, and VO₂, whose ions really pair."], "caution": "The crystal's structure or ground state is in some doubt; see the notes after the results.", "structure": {"cell": {"a": 10.1, "b": 3.178, "c": 7.053, "beta": 93.46}, "sites": [["Ti", "2a", 0, 0, 0], ["V", "4i", 0.2683, 0, 0.682], ["O", "4i", 0.1384, 0, 0.819], ["O", "4i", 0.1728, 0, 0.4217], ["O", "4i", 0.4142, 0, 0.8699]], "relaxed_in": "r²SCAN+U (U = 1.4 eV on Ti and 1 eV on V)", "starting_structure": "a calculated one from the Alexandria database"}, "values": {"neel_temperature_K": 22, "mean_field_temperature_K": 53, "curie_weiss_temperature_K": 47, "model_keeps_the_order": true, "magnon_bandwidth_meV": 58, "fastest_magnon_speed_km_per_s": 2.3, "slowest_magnon_speed_km_per_s": 0.93, "mean_spins_with_what_they_induce_μB": {"V": 1.0}, "chief_couplings": [{"pair": "V–V", "distance_Å": 3.02, "neighbours": 2, "spins": "parallel", "J_meV": 6.65}, {"pair": "V–V", "distance_Å": 3.18, "neighbours": 2, "spins": "parallel", "J_meV": -0.59}, {"pair": "V–V", "distance_Å": 4.79, "neighbours": 2, "spins": "opposed", "J_meV": 0.04}, {"pair": "V–V", "distance_Å": 5.29, "neighbours": 4, "spins": "parallel", "J_meV": 0.2}, {"pair": "V–V", "distance_Å": 5.86, "neighbours": 1, "spins": "parallel", "J_meV": 0.05}, {"pair": "V–V", "distance_Å": 6.28, "neighbours": 1, "spins": "opposed", "J_meV": -0.09}, {"pair": "V–V", "distance_Å": 7.04, "neighbours": 2, "spins": "opposed", "J_meV": -0.42}]}, "ground_state": {"method": "r²SCAN+U", "program": "dft", "energy_above_hull_meV_per_atom": 91, "magnetic_order": "antiferromagnetic", "kind_of_order_is_decided_in_this_method": false}, "notes_on_the_results": {"notes": ["They are fitted to E = −Σ J e·e over pairs of unit vectors, so a positive J favours parallel spins. There are 9 couplings, out to 7.1 Å, which take in those of longer bonds. Of the couplings, 2 are too small to tell from none, and taken as none. The fit has no separate term for 6 bonds within that reach. The fit misses the energies by 0.04 meV per spin, where those energies span 15 meV per spin.", "All of one atom's couplings add up to: V +13.8 meV. In such a sum each counts as positive where it favours this order. In the model, parallel spins lie 0.84 meV per spin above this order, with the structure held.", "In the model this order is stable against every small turn, so no spiral, canting or other order lies lower.", "The remaining notes are on the crystal's structure and ground state.", "The magnetic order is undecided, since the lowest states are too close to rank with confidence.", "The gap depends on the order: in r²SCAN+U and on the same k-points, another state, with a net moment of 2.0 μB per formula unit, has a gap that is 0.22 eV narrower."]}, "run_times": {"this_property": ["r²SCAN+U single point, 17 runs (18 atoms, spin-polarised): from 8 s (81 k-points) to 23 s (80 k-points) on 16 vCPUs (AMD EPYC), summing to 4.0 min.", "r²SCAN+U single point, 2 runs (9 atoms, 162 k-points, spin-polarised): 17 to 23 s each on 4 vCPUs (AMD EPYC).", "UppASD, classical Heisenberg Monte Carlo temperature scan with the model's ground state and spin waves (4 spins and 28 couplings per cell, supercells of some thousands of spins): 20 s on 16 vCPUs (AMD EPYC).", "Together these used 72 vCPU-minutes."]}}